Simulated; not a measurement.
{"fragment": "H", "formula": "H", "covered_by": "Cl*, 10 in the cell, or 8.1 a nm²", "face": "tetragonal MoSi₂(112)", "about": "Part of a network of reactions for the thermal atomic layer deposition of MoSi2 on itself. The slab was cut from the crystal at rev-vdW-DF2's lattice (a = 3.215, c = 7.867 Å), and is 8.3 Å thick, with its lowest 57% of atoms held and Si outermost. In rev-vdW-DF2 it had the lowest surface energy of 19 endings of 9 low-index faces that aren't polar, each in its smallest cell, at chemical potentials midway between those of the film's equilibria with its two neighbouring solids. In rev-vdW-DF2's tests of this slab with Cl, CO and an adatom, a finer k-mesh than the energies' moved an energy of adsorption by up to 0.02 eV (1.8%), a wider cell (where the site was the same) by 0.03 eV (2.3%), and more held layers by 0.09 eV (7.4%), where the percentages are of those energies' mean size. Its outer atoms shift off their symmetric places, in patterns that lie within 0.02 eV a cell of one another. The film is taken to be this form of the crystal, though it may grow in another, or be amorphous.", "method": "Plane-wave PAW DFT in our DFT code. rev-vdW-DF2 made the structures and vibrations, from starts that learned potentials proposed, and r²SCAN+rVV10, optB88-vdW and RPBE are single points on those structures. optB88-vdW is close kin to rev-vdW-DF2, so their agreement shows little. RPBE has no dispersion, so it binds large fragments too weakly, to the slab and to each other. A star marks what is adsorbed. Energies are electronic, with no zero-point energy unless they say so. PET-MAD ran with D3 dispersion. The slab is Mo24Si60, with its lowest 48 atoms held, in a cell of 1.24 nm² by 25 Å, with a dipole correction. Its k-mesh is 2×2 shifted for structures and 3×3 for energies, which are extrapolated from a Gaussian smearing of 0.2 eV. Each energy had a search for lower electronic states. rev-vdW-DF2's also tested for a magnet, and the other methods have spin only where it found one. In a bond or a structure the slab's atoms are marked (s) and the layer's (l), and z is from the slab's highest atom under the layer alone. Atoms count as bonded within 1.22 times the sum of their covalent radii plus 0.1 Å, and hollows of different stacking aren't told apart. Wavenumbers are with the slab held still, so by the reduced mass the stretch of a bond to one of its atoms is too low, by up to about half where that atom is much the lighter. The layer is held still too, so the stretch of a heavy atom's bond to one of its light atoms can be several times too low. The layer's copies are spectators, and whatever the equation names is added to them. Every structure has that same count, which stay whole on the slab but are arranged anew, and its energy is taken against the layer alone, as its own search arranged it, which needn't be the lowest way. What is added can squeeze the spectators into the rest of a small cell, which can cost more than on a wide face at this coverage. Only a metal atom that is added, bare or in a complex, may bond to spectators, and not if one of its ligands is their like. Any other bond to one counts as another species, and so as another step. Whether such a layer would form, or last at a process's temperature, isn't tested here.", "the_layer_alone_in_rev-vdW-DF2": {"copies_by_their_bonds": {"Cl to 1 Si": 7, "Cl to 1 Mo and 1 Si": 3}, "it_rebuilds_the_face": "It moves atoms of the slab by up to about 1.3 Å."}, "known_errors": ["Against 9 binding energies of H, O and small molecules on Ru, Rh and Ir, derived from measurements, the mean absolute error was 0.33 eV (29% of the mean size) in rev-vdW-DF2, 0.49 (43%) in r²SCAN+rVV10, 0.33 (29%) in optB88-vdW and 0.29 (25%) in RPBE. In rev-vdW-DF2, all of them were too strong. RPBE's error is mostly that of NH₃ and two alkanes, which it binds too weakly or not at all. In rev-vdW-DF2, 7 differences between them of over 0.2 eV (0.61 on average) were 25% off, and 100% had the right sign. So rev-vdW-DF2 missed our pass mark (0.2 eV and 25%, with differences under 50% off and 85% right in sign). Trends between faces are barely tested. No measured case had a halogen, a precursor or a large ligand, or was on Mo or a compound.", "That check is of clean faces. Among spectators only two values were checked, water's binding among O on Ru and CO's barrier to burning among O on Rh (with 0.44 of a layer, against the measured 0.5), and the mean absolute error was 0.18 eV (20% of the mean size) in rev-vdW-DF2, 0.33 (37%) in r²SCAN+rVV10, 0.18 (21%) in optB88-vdW and 0.27 (30%) in RPBE. These are too few for a pass.", "A lower arrangement may exist. A fragment that is no step's reactant has seldom had such a start.", "Of 161 random states and tops on covered faces, a search twice as long from another seed found one lower by over 0.1 eV for 29 (18%), by 1.12 eV at most, and only a higher one for 25. It found one for 1 of the 2 that had none.", "In 14 random cases with no spin in the narrower cells, VASP's r²SCAN+rVV10 gave the saddles' heights over their two ends within 0.008 eV of this program's on average (1.0% of their mean size), and 0.04 eV at worst."], "search": "The learned potential PET-MAD relaxed 124 starts, and then 64 changes to the lowest. Some were set aside, as one of the slab's atoms left its site (7 starts); it bonded to a spectator (6 starts); a spectator rose out of contact with the slab (5 starts). Another learned potential relaxed the lowest again. DFT relaxed 5 of the proposed structures.", "reaction": "0.5 H2(g) → H*", "its_energy_eV": {"covered": {"rev-vdW-DF2": -0.19, "r²SCAN+rVV10": -0.29, "optB88-vdW": -0.14, "RPBE": -0.04, "range": "0.25 eV, 152% of their mean size (0.15 eV without RPBE)", "signs": "agree"}, "clean": {"rev-vdW-DF2": -0.52, "r²SCAN+rVV10": -0.62, "optB88-vdW": -0.54, "RPBE": -0.47}}, "rise_from_the_clean_face_eV": {"rev-vdW-DF2": 0.33, "r²SCAN+rVV10": 0.34, "optB88-vdW": 0.39, "RPBE": 0.43, "range": "0.10 eV, 27% of their mean size (0.06 eV without RPBE)", "signs": "agree"}, "in_rev-vdW-DF2": {"bonded": "H to 1 Mo and 1 Si", "bonded_on_the_clean_face": "H to 1 Si", "bonds_to_the_slab_Å": {"H1–Mo(s)": [1.76], "H1–Si(s)": [1.81]}, "bader_charge_e": -0.35, "work_function_eV": {"the_layer_alone": 5.7, "with_it": 5.66}, "wavenumbers_cm-1": "418 757 1724", "to_the_nearest_spectators_Å": ["H1–Cl(l) 2.57", "H1–Cl(l) 3.07", "H1–Cl(l) 3.19"], "structure_Å": "H1 0.00 0.00 -0.28; Mo(s) 0.58 0.20 -1.94; Si(s) -0.71 -1.62 -0.64; Cl(l) -1.10 -1.59 1.41; Cl(l) 2.24 -1.48 1.19; Cl(l) 1.98 1.90 1.34"}, "notes_on_the_results": {"doubts": ["H*, with the layer, moves an atom of the slab by about 1.33 Å, so it doesn't simply lie on the face as that was cut."]}, "run_times": ["a search for a fragment's layers with the learned potential PET-MAD (102 atoms): 1,778 s on 16 vCPUs (AMD EPYC).", "anneals by molecular dynamics, and relaxations with a learned potential, and not DFT (94 atoms): 93 s on one shared H100.", "relaxations with a learned potential, and not DFT, 2 runs (94 to 95 atoms): 1 to 2 s each on one shared H100.", "rev-vdW-DF2 relaxation of a slab in our DFT code, 9 runs (94 to 95 atoms): 45 to 176 s each on 16 vCPUs (AMD EPYC).", "rev-vdW-DF2 single point on a slab in our DFT code, with a search for lower electronic states, 3 runs (94 to 95 atoms): 82 to 290 s each on 16 vCPUs (AMD EPYC, Intel Xeon).", "a search for a fragment's poses with the learned potential PET-MAD (85 atoms): 53 s on 16 vCPUs (AMD EPYC).", "a search for a fragment's poses among spectators with the learned potential PET-MAD (95 atoms): 479 s on 16 vCPUs (AMD EPYC).", "r²SCAN+rVV10 single point on a slab in our DFT code, with a search for lower electronic states, 2 runs (94 to 95 atoms): 91 to 413 s each on 16 vCPUs (AMD EPYC, Intel Xeon).", "optB88-vdW single point on a slab in our DFT code, with a search for lower electronic states, 2 runs (94 to 95 atoms): 32 to 135 s each on 16 vCPUs (AMD EPYC, Intel Xeon).", "RPBE single point on a slab in our DFT code, with a search for lower electronic states, 2 runs (94 to 95 atoms): 29 to 66 s each on 16 vCPUs (AMD EPYC, Intel Xeon).", "rev-vdW-DF2 force constants of an adsorbate by finite differences in our DFT code (95 atoms): 158 s on 16 vCPUs (Intel Xeon)."]}